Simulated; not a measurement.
{"formula": "Pr2Ni3Ge5", "space_group": "Ibam", "property": "plasma frequency and Fermi velocity", "method": {"name": "r²SCAN", "program": "Our DFT code and BoltzTraP2 26.3.1", "known_error": "In our tests on 28 metals, its plasma frequencies missed the measured ones by 13% in the median and were mostly too high, most of all in the magnets Fe and FeSn, at 1.7 and 2.6 times the measured."}, "notes": ["BoltzTraP2 interpolated the bands from 1976 irreducible k-points. The sums over the Fermi surface are at 300 K, without spin–orbit coupling. The plasma frequency is Drude's, unscreened. All electrons are taken to have one mean free path λ, which isn't calculated. Correlations that make electrons heavier are left out.", "The remaining notes are on the crystal's structure and ground state.", "Pr is calculated as trivalent, with its 4f electrons held in the core, so their moment and levels are left out. Its PAW file is pslibrary's, regenerated with an added f projector that was set by agreement with VASP."], "structure": {"cell": {"a": 9.787, "b": 11.806, "c": 5.979}, "sites": [["Pr", "8j", 0.2388, 0.3684, 0], ["Ni", "4a", 0, 0, 0.25], ["Ni", "8j", 0.1092, 0.6334, 0], ["Ge", "4b", 0.5, 0, 0.25], ["Ge", "8g", 0, 0.2379, 0.25], ["Ge", "8j", 0.1513, 0.1032, 0]], "relaxed_in": "r²SCAN", "starting_structure": "a calculated one from the Materials Project"}, "values": {"plasma_frequency_eV": 3.18, "rms_fermi_velocity_1e5_m_per_s": 4.76, "resistivity_times_mean_free_path_1e-16_ohm_m2": 25.1, "lowest_plasma_frequency_eV": 2.48, "highest_plasma_frequency_eV": 3.64, "resistivity_times_mean_free_path_along_best_axis_1e-16_ohm_m2": 19.3, "resistivity_times_mean_free_path_along_worst_axis_1e-16_ohm_m2": 37.9}, "ground_state": {"method": "r²SCAN", "program": "our DFT code", "energy_above_hull_meV_per_atom": 12, "magnetic_order_without_4f_moments": "none"}, "notes_on_the_results": {"notes": ["The plasma frequency is 3.64 eV along b, 3.31 along c and 2.48 along a, with a root mean square of 3.18. On their own k-mesh, these sums have 0.29 states per eV and atom at the Fermi level.", "The resistivity times λ is 19.3 × 10⁻¹⁶ Ω m² along b, 24.1 along c and 37.9 along a, with a harmonic mean of 25.1."]}, "run_times": {"this_property": ["Our DFT code, r²SCAN single point with band energies, 11 runs (20 atoms, 144 k-points): from 18 s (bands at 51 k-points) to 2.0 min (bands at 659 k-points) on 16 vCPUs (AMD EPYC), summing to 13 min.", "BoltzTraP2, band interpolation and Boltzmann transport, 5 runs (20 atoms, 6 bands): from 3 s (51 irreducible k-points) to 32 s (1,976 irreducible k-points) on 4 vCPUs (AMD EPYC), summing to 51 s.", "Together these used 3.6 vCPU-hours."]}}